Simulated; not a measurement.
{"formula": "K2VBr5", "space_group": "C2", "property": "orbital make-up of the electronic states", "method": {"name": "r²SCAN+U+rVV10 (U = 1 eV on V), with Löwdin's projections of the states", "program": "our DFT code", "known_error": "In our tests on eleven compounds of Cr to Ni, VASP's U, which acts on other orbitals than our DFT code's, gave the d states 1 to 9 points more of the valence edge, in one made the lowest empty state another band's, and moved the d states' centre up by up to 0.4 eV and the anion's p down by up to 0.6 in the five where those were compared, while another choice of orbitals often changes a share by 10 to 60% of itself."}, "notes": ["Our DFT code projects the states on free atoms' orbitals, made orthogonal by Löwdin's method, and our own script averages over energy, so counts and shares are approximate.", "A shell's centre is the mean energy of the middle 80% of its filled states, over all its element's atoms, and its marks are the means around their 10% and 90% points. Its count includes its share of the bonds, so a formally empty shell has one too.", "Energies are from the valence-band top, and states are counted down to −17 eV. A shell may have gaps between its marks, so its centre is a mean and needn't be a level. Weight in a distant band can pull a mark far out, and the centre too.", "The U lowers the filled states of the shell that it acts on and raises the empty ones, so these figures depend on its size.", "The shares of the highest filled and the lowest empty state are means over any states that are degenerate with them. Those within 0.3 eV can differ, since a flatter band nearby can outweigh that state.", "The rest of the states lies in shells that aren't named, such as most elements' outer s, or in no orbital, as between the atoms. Most metals' empty p shells aren't projected on, so their neighbours' counts and shares take in part of that weight.", "These states are calculated without spin–orbit coupling, which would split Br 4p.", "The remaining notes are on the crystal's structure and ground state.", "In our tests on five chlorides and bromides, the gap in r²SCAN with a U was up to 1.5 eV too narrow.", "r²SCAN+U+rVV10 can choose the wrong magnetic order, or give one to a crystal that really has none."], "caution": "The crystal's structure or ground state is in some doubt; see the notes after the results.", "structure": {"cell": {"a": 13.434, "b": 6.688, "c": 7.529, "beta": 122.8}, "sites": [["K", "4c", 0.2285, 0, 0.7453], ["V", "2a", 0, -0.0088, 0], ["Br", "2a", 0, 0.3509, 0], ["Br", "4c", 0.014, 0.8065, 0.2866], ["Br", "4c", 0.2304, -0.0062, 0.1992]], "relaxed_in": "r²SCAN+U+rVV10 (U = 1 eV on V)", "starting_structure": "a calculated one from the Alexandria database"}, "values": {"filled_shells": {"K 3p": {"electrons_per_atom": 6.0, "centre_eV": -12.59, "lower_mark_eV": -12.6, "upper_mark_eV": -12.5}, "V 3d": {"electrons_per_atom": 3.5, "centre_eV": -1.5, "lower_mark_eV": -3.4, "upper_mark_eV": 0.0}, "Br 4p": {"electrons_per_atom": 5.5, "centre_eV": -1.86, "lower_mark_eV": -3.2, "upper_mark_eV": -0.8}}, "shares_within_0.3_eV_of_the_valence_band_top_percent": {"V 3d": 67, "Br 4p": 31, "the rest": 2}, "shares_within_0.3_eV_of_the_conduction_band_bottom_percent": {"V 3d": 71, "Br 4p": 25, "the rest": 4}, "shares_of_the_highest_filled_state_percent": {"V 3d": 64, "Br 4p": 35, "the rest": 1}, "shares_of_the_lowest_empty_state_percent": {"V 3d": 72, "Br 4p": 24, "the rest": 4}}, "ground_state": {"method": "r²SCAN+U+rVV10", "program": "our DFT code", "energy_above_hull_meV_per_atom": 64, "magnetic_order": "antiferromagnetic"}, "notes_on_the_results": {"notes": ["The highest energy at which K 3p holds most of the states is −12.45 eV, and the next band begins 8.50 eV above that.", "The remaining notes are on the crystal's structure and ground state.", "The electrons with a U may settle in several states, and this is the lowest that a search found in this cell."]}, "run_times": {"this_property": ["Our DFT code, r²SCAN+U+rVV10 single point with density of states (16 atoms, 5×5×5 k-mesh, 10×10×10 k-mesh for the density of states, spin-polarised): 5.2 min on 16 vCPUs (Intel Xeon)."]}}